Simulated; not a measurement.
{"formula": "Ag3CuS2", "space_group": "I4_1/amd", "property": "relaxed structure and ground state", "method": {"name": "PBE0", "program": "dft", "in_general": "The crystal is relaxed with density functional theory in a plane-wave PAW code, using PBE0, a hybrid functional with a quarter of exact exchange, with spin. DFT starts from a learned potential's guess (PET-MAD or PET-OMat) where that lies near the starting structure, and from the starting structure too where the guess goes far. A few collinear magnetic orders are tried wherever a moment survives, and the relaxation keeps the starting symmetry unless such an order lowers it. All this is at 0 K, for perfectly ordered crystals, without zero-point energy, spin–orbit coupling, a Hubbard U or long-range dispersion forces. Here r²SCAN relaxes each crystal first and searches its magnetic orders. PBE0 then relaxes it again on a coarser k-mesh, and its energy is corrected to the usual mesh by the change that r²SCAN shows between the two. In HSE06, where we tested it, that leaves an error of about 2 meV per atom in an insulator, and up to 20 in a metal. Where both functionals give a crystal no moments and a gap of over 0.15 eV, and r²SCAN shows that the coarser mesh displaces its structure, that is corrected in the same way.", "caveats": ["PBE0 is meant for wide gaps. In our tests, those that it put under 5 eV were 0.5 eV too wide on average, though ZnO's and AgCl's were a little too narrow."]}, "structure": {"origin_choice": 2, "cell": {"a": 8.908, "c": 11.605}, "sites": [["Ag", "8c", 0, 0, 0], ["Ag", "16g", 0.3106, 0.5606, 0.875], ["Cu", "8e", 0, 0.25, 0.2176], ["S", "16h", 0, 0.007, 0.215]], "relaxed_in": "PBE0", "starting_structure": "a measured one from the Crystallography Open Database", "before_relaxation": {"space_group": "I4_1/amd", "origin_choice": 2, "cell": {"a": 8.671, "c": 11.757}, "sites": [["Ag", "8c", 0, 0, 0], ["Ag", "16g", 0.3119, 0.5619, 0.875], ["Cu", "8e", 0, 0.25, 0.2153], ["S", "16h", 0, 0.001, 0.2125]]}}, "values": {"volume_Å3_per_atom": 19.19, "density_g_per_cm3": 6.51, "formation_energy_eV_per_atom": -0.173, "band_gap_eV": 1.69, "least_direct_gap_eV": 1.69, "magnetic_order": "none"}, "measured": ["Measured at an unlisted temperature: a = 8.671 Å and c = 11.757 Å (Baker et al., Australian Journal of Chemistry, 1992; COD 9012598). The relaxed volume is 4.2% larger. In the measured cell, the relaxed fractional coordinates put every atom within 0.06 Å of its measured place."], "notes_on_the_results": {"notes": ["Relaxed Ag₃CuS₂: space group I4_1/amd, 24 atoms in the primitive cell, 19.19 Å³ per atom, 6.51 g/cm³", "Neighbours: Ag1 has 6 S (2 at 2.50 and 4 at 3.22 Å, the nearest two 180° apart) and 4 Ag at 3.17 Å. Ag2 has 4 S (2 at 2.55 and 2 at 3.00 Å, the nearest two 141° apart), 2 Cu at 3.01 Å and 4 Ag (2 at 3.10 and 2 at 3.17 Å). Cu has 2 S at 2.17 Å (178° apart) and 4 Ag at 3.01 Å. S has 1 Cu at 2.17 Å and 7 Ag (3 at 2.50 to 2.55 and 4 at 3.00 to 3.22 Å). The shortest Cu–Cu distance is 3.65 Å.", "Formation energy: −0.173 eV per atom, from fcc Ag (space group Fm-3m), fcc Cu (space group Fm-3m) and orthorhombic S₈ (space group Fddd).", "Magnetism: no moments. No lower state with moments came from a search in r²SCAN, or from a start with high spins in PBE0.", "r²SCAN had relaxed the crystal to 18.32 Å³ per atom.", "Band gap (PBE0): 1.69 eV, direct, at Γ. On this structure r²SCAN's gap is 0.56 eV, and direct. PBE0 is meant for wide gaps. In our tests, those that it put under 5 eV were 0.5 eV too wide on average, though ZnO's and AgCl's were a little too narrow."]}, "run_times": {"this_calculation": ["r²SCAN single point, 5 runs (24 atoms): from 8 s (3×3×3 k-mesh) to 37 s (128 k-points) on 4 vCPUs (AMD EPYC), summing to 1.9 min.", "r²SCAN relaxation (24 atoms, 75 k-points, 7 steps): 22 s on 16 vCPUs (AMD EPYC).", "PBE0 single point, 2 runs (24 atoms, 3×3×3 k-mesh): 31 s and 80 s (spin-polarised) on 32 vCPUs.", "PBE0 single point (24 atoms, 45 k-points): 72 s on 16 vCPUs (Intel Xeon).", "PBE0 single point, 2 runs (24 atoms, 3×3×3 k-mesh): 99 s and 2.0 min (spin-polarised) on 32 vCPUs.", "PBEsol+U single point (24 atoms, 2×2×2 k-mesh, spin-polarised): 7 s on 4 vCPUs (AMD EPYC).", "PBE0 relaxation (24 atoms, 3×3×3 k-mesh, 7 steps): 93 s on 32 vCPUs (AMD EPYC).", "r²SCAN single point with band energies (24 atoms, 75 k-points, bands at 59 k-points): 19 s on 16 vCPUs (Intel Xeon).", "r²SCAN single point with band energies (24 atoms, 75 k-points, bands at 3 k-points): 12 s on 4 vCPUs (AMD EPYC).", "Together these used 4.4 vCPU-hours."]}}